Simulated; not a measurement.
{"formula": "MgSe2O7", "space_group": "P-1", "property": "large polarons", "method": {"name": "r²SCAN, by Fröhlich's model and Feynman's solution of it, from the band masses, the Born charges and the vibrations at Γ", "program": "dft", "known_error": "In our tests on six simple semiconductors and halides, the electrons' coupling lay within 20% of the value that follows from measurements in five (listed by Devreese, arXiv:cond-mat/0004497) and was half of it in CuCl (whose measured phonon we took from memory), and holes, edges of d or f bands and compounds of Pb, Bi or Po weren't tested."}, "notes": ["Spin–orbit coupling is left out. Where an edge is made of the levels of Se, other than s levels, it can change that carrier's mass severalfold, and the other values change with the mass.", "Masses are in electron masses, at the polar phonons' energy from each band edge, and α is the Fröhlich coupling. The model leaves out short-range forces, which can trap a carrier whatever its α.", "The remaining notes are on the crystal's structure and ground state.", "The gap in r²SCAN is typically 20 to 30% too narrow, by our tests."], "caution": "Some of these results are doubtful; see the notes after them.", "structure": {"cell": {"a": 5.083, "b": 7.371, "c": 8.407, "alpha": 92.03, "beta": 93.56, "gamma": 106.75}, "sites": [["Mg", "1a", 0, 0, 0], ["Mg", "1h", 0.5, 0.5, 0.5], ["Se", "2i", 0.0346, 0.6481, 0.2687], ["Se", "2i", 0.3753, 0.7555, 0.8112], ["O", "2i", 0.1179, 0.8316, 0.1636], ["O", "2i", 0.1318, 0.3302, 0.5775], ["O", "2i", 0.1567, 0.876, 0.8171], ["O", "2i", 0.2, 0.5211, 0.8691], ["O", "2i", 0.2925, 0.5649, 0.3031], ["O", "2i", 0.3801, 0.193, 0.0484], ["O", "2i", 0.4604, 0.7313, 0.6313]], "relaxed_in": "r²SCAN", "starting_structure": "a guess, made by putting other elements into another crystal's structure, and relaxing or resizing it with learned potentials"}, "values": {"electron_frohlich_coupling": 2.51, "electron_polaron_binding_meV": 159, "electron_polaron_mass_m_e": 1.2, "hole_frohlich_coupling": 8.93, "hole_polaron_binding_meV": null, "hole_polaron_mass_m_e": null, "mean_longitudinal_polar_phonon_meV": 61}, "ground_state": {"method": "r²SCAN", "program": "dft", "energy_above_hull_meV_per_atom": 17, "magnetic_order": "none"}, "notes_on_the_results": {"notes": ["ε∞ is 2.54 and ε₀ is 5.10, and 1/ε∞ − 1/ε₀, as a mean over directions, is 0.196. The longitudinal polar modes that screen most lie between 35 and 126 meV. One mean stands for them only roughly.", "Electrons, at Γ: the conductivity mass is 0.69, and α uses ⟨√m⟩² = 0.70. Summed over the polar modes, α is 2.51, and with a mean phonon of 61 meV the length √(ħ/2mω) is 9.5 Å. The polaron is bound by 159 meV, and its mass is 1.2.", "Holes, at Γ: the conductivity mass is 8.3, and α uses ⟨√m⟩² = 8.9. Summed over the polar modes, α is 8.93, and with a mean phonon of 61 meV the length √(ħ/2mω) is 2.6 Å. The polaron is bound by 696 meV, and its mass is 650. The polaron's binding and mass count as no value, since so strongly coupled a carrier may well trap itself and hop, which a large polaron's model doesn't describe."]}, "run_times": {"this_property": ["r²SCAN DFPT Γ-point phonons, permittivity and Born charges with their ground state (20 atoms, 36 k-points, further k-points of its own for the field's response): 45 s on 16 vCPUs (AMD EPYC).", "r²SCAN single point with band energies (20 atoms, 36 k-points, bands at 189 k-points): 15 s on 16 vCPUs (AMD EPYC).", "Together these used 16 vCPU-minutes."]}}